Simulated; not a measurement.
{"formula": "La2CeAlBr3", "space_group": "P4/mmm", "property": "magnetic ground state among collinear orders", "method": {"name": "r²SCAN+rVV10", "program": "dft", "known_error": "On compounds of Ce, Yb and the actinides in our tests, it told rightly whether a magnet has a net moment or is an antiferromagnet in 29 of 41, and gave moments to 30 of 43 that have no magnetic order."}, "notes": ["The moments are spins alone, and a site's is that within a sphere whose radius is about 0.4 of its atom's shortest bond.", "r²SCAN leaves the 4f electron of trivalent Ce at the Fermi level, which can make an insulator a metal. A partly filled 4f shell has several states in r²SCAN, and a calculation can end in one that is up to 0.1 eV per atom above the lowest.", "Without a U, r²SCAN+rVV10 can turn an insulating oxide or halide with moments into a metal.", "r²SCAN+rVV10 can give a metal moments that are too large, or that the real one lacks, and can choose the wrong order.", "The moment on Ce is the spin alone, without the orbital moment, which opposes the spin and is usually larger."], "caution": "Some of these results are doubtful; see the notes after them.", "values": {"magnetic_order": "antiferromagnetic", "kind_of_order_is_decided_in_this_method": false, "net_moment_μB_per_formula_unit": 0.0, "site_moments_μB": {"Ce": [1.09, -1.09]}, "list_of_orders_from_another_structure_or_filling": [{"order": "the ground state's order (spins opposed in all of the other Ce–Ce pairs at 6.12 Å and half of the bridged Ce–Ce pairs at 6.13 Å)", "energy_meV_per_magnetic_atom": -110}, {"order": "spins opposed in none of the other Ce–Ce pairs at 6.12 Å and half of the bridged Ce–Ce pairs at 6.13 Å", "energy_meV_per_magnetic_atom": -33}, {"order": "spins opposed in none of the other Ce–Ce pairs at 6.12 Å and all of the bridged Ce–Ce pairs at 6.13 Å", "energy_meV_per_magnetic_atom": -14.6}, {"order": "parallel spins", "energy_meV_per_magnetic_atom": 0}]}, "structure": {"cell": {"a": 6.129, "c": 6.122}, "sites": [["La", "2e", 0, 0.5, 0.5], ["Ce", "1a", 0, 0, 0], ["Al", "1b", 0, 0, 0.5], ["Br", "1d", 0.5, 0.5, 0.5], ["Br", "2f", 0, 0.5, 0]], "relaxed_in": "r²SCAN+rVV10", "starting_structure": "a calculated one from the Open Quantum Materials Database"}, "ground_state": {"method": "r²SCAN+rVV10", "program": "dft", "energy_above_hull_meV_per_atom": 21}, "notes_on_the_results": {"notes": ["By their coarse meshes of k-points, the list's energies can be several meV off.", "The runs in the list of orders had another structure, spin state or filling of the orbitals than the ground state, so their energies don't measure the coupling of its spins.", "The magnetic order is undecided, since the states that were compared may fill their orbitals differently. The values are for the one that ends lowest. Spins are opposed in 2/3 of the Ce–Ce pairs at 6.13 Å and in 2/3 at 8.66 Å. The spins form alternating (101) layers, 4.3 Å apart. The pairs that Br bridges at over 140° are Ce–Br–Ce at 6.13 Å (180°), half opposed. With its spins parallel, the net moment is 1.14 μB per formula unit, which counts the spin outside the spheres too.", "This is the lowest state found from nine collinear starts. The list's distances and energies, per Ce, are from rougher runs with fewer k-points, on the structure to which parallel spins first relaxed. With the full k-points, and relaxed only where that promised a gain, this state lies 79 meV per Ce below parallel spins. Relaxing this order promised next to no gain, so its structure is the one to which the parallel start relaxed. The list leaves out further states, from +16.1 up.", "In our runs on such 4f spins, the parallel order and the best opposed one mostly lie within a few meV, so a difference this large probably comes from another filling of the 4f orbitals. So the order is in doubt.", "Parallel spins gain 43 meV per Ce on leaving the crystal's symmetry, under which the electrons share a degenerate level's orbitals equally. That comes from filling some of those orbitals rather than others, together with the distortion, and mostly from the filling if the atoms hardly move. The comparison of the orders allows for it.", "Spin–orbit coupling, which the search of orders leaves out, splits an f shell's levels by itself, so the real crystal may gain nothing by distorting."]}}